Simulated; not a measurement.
{"material": "amorphous Hf₈₃Sr₁₇ oxynitride with 43% N", "family": "amorphous high-κ oxides", "design": {"base": "Hf", "second": "Sr", "second_percent": 17, "third": null, "third_percent": 0, "fourth": null, "fourth_percent": 0, "nitrogen": 43}, "nominal_atomic_percent": {"Hf": 33.12, "N": 25.84, "O": 34.26, "Sr": 6.78}, "method": "The learned potential PET-MAD-S 1.6 cooled 6 melts of about 101 atoms (starting temperature 4400 to 4500 K) at 96 to 99 K/ps, with its pressure corrected to DFT's, to 45% of their starting temperature, and then to 300 K in a few ps. r²SCAN+rVV10 then relaxed each glass's atoms and volume at 0 K. Springs kept the hot anions from pairing. So fast a quench leaves more disorder than a real glass has, and the composition may really crystallise or unmix. VASP then calculated the cells in r²SCAN+rVV10 at one k-point, without spin. A cell counts as relaxed if no force is over 0.15 eV/Å. A learned potential proposes how the ions follow a strain or a field, and directions in which it slides are pinned. That can leave one cell's modulus a fifth too high. The moduli are Voigt's averages, an upper bound. Neighbours are counted within 1.32 times the cation's usual distance to its three nearest anions, and their means are over the cations. The mean bond length averages each kind of bond's median. The formation energy is from the elements' crystals and molecules, whose runs had their own cutoff and k-meshes, with no correction. The electrons' responses are plain r²SCAN's. The spectrum is of independent electrons on a finer mesh, with the empty bands raised by HSE06's shift. Tauc's line is fitted where α is 30,000 to 200,000 per cm, and no gap is given where it ends well below the cells' lowest transitions. The index is at 633 nm, from ε∞ in a finite field, with that spectrum's dispersion.", "check_against_measurements": {"summary": "Against measurements on dense films and bulk glasses of oxides and oxynitrides, this method's mean error, and its root-mean-square error in a change, were: density 1% low and 5% (45 cases); Young's modulus 18% low and 21% (29 cases); index 1% high and 3% (34 cases); dielectric constant κ 3% low and 37% (76 cases); Tauc gap 13% low and 23% (31 cases, and 1 with no value). Over amorphous materials of all sorts, they were 1% high and 2% for 50 bond lengths, and 1% high and 13% for 53 coordination numbers. No formation energy or thermal conductivity was compared.", "properties": {"density": {"bar": "met", "least_change_taken_as_resolved": "12%"}, "Young's modulus": {"bar": "missed, with an error in a change of 21% (23% among films), against a bar of 11% and 64% for predicting no change", "least_change_taken_as_resolved": "26%"}, "refractive index": {"bar": "missed, with an error in a change of 4.1% among films, against a bar of 3.5% and 19% for predicting no change", "least_change_taken_as_resolved": "7%"}, "dielectric constant κ": {"bar": "missed, with an error in a change of 37% (45% among films), against a bar of 15% and 90% for predicting no change", "least_change_taken_as_resolved": "57%"}, "Tauc gap": {"bar": "missed, with an error in a change of 23%, against a bar of 9% and 39% for predicting no change", "least_change_taken_as_resolved": "26%"}, "mean bond length": {"bar": "missed, with an error in a change of 2.7% among films, against a bar of 2% and 22% for predicting no change", "least_change_taken_as_resolved": "4%"}, "mean coordination number": {"bar": "missed, with an error in a change of 13% (15% among films), against a bar of 10% and 69% for predicting no change", "least_change_taken_as_resolved": "17%"}}}, "density_g_per_cm3": {"mean": 8.819, "standard_error": 0.037, "cells": 6}, "youngs_modulus_gpa": {"mean": 132.383, "standard_error": 1.911, "cells": 6}, "refractive_index": {"mean": 2.312, "standard_error": 0.011, "cells": 4}, "static_dielectric_constant": {"mean": 20.139, "standard_error": 0.755, "cells": 4}, "tauc_gap_ev": {"mean": 3.404, "standard_error": 0.12, "cells": 4}, "mean_coordination": {"mean": 5.838, "standard_error": 0.038, "cells": 6}, "mean_bond_length_angstrom": {"mean": 2.216, "standard_error": 0.006, "cells": 6}, "formation_energy_ev_per_atom": {"mean": -2.774, "standard_error": 0.013, "cells": 6}, "reuss_lower_bound_on_youngs_modulus_gpa": 123.014, "neighbours": {"Hf": {"N": {"number": 2.78, "median_distance_angstrom": 2.128}, "O": {"number": 2.86, "median_distance_angstrom": 2.111}}, "N": {"Hf": {"number": 3.564, "median_distance_angstrom": 2.128}, "Sr": {"number": 0.474, "median_distance_angstrom": 2.732}}, "O": {"Hf": {"number": 2.763, "median_distance_angstrom": 2.111}, "Sr": {"number": 0.99, "median_distance_angstrom": 2.559}}, "Sr": {"N": {"number": 1.805, "median_distance_angstrom": 2.732}, "O": {"number": 5.0, "median_distance_angstrom": 2.559}}}, "spectrum": {"note": "Near and below the gap it includes the defect states that so fast a quench leaves.", "photon_energy_ev": [2.4, 2.9, 3.4, 3.9, 4.4, 4.9, 5.4, 5.9, 6.4], "epsilon_2": [0.0, 0.0, 0.044, 0.466, 1.426, 2.881, 3.93, 4.865, 5.285]}, "notes_on_the_results": {"remarks": ["HSE06's highest filled and lowest empty levels at Γ, which may be a defect's, lie 3.36, 3.32, 3.70, 3.42 eV apart in the cells. It puts the six levels on each side of the gap 0.79 eV further apart, on average, than r²SCAN does.", "Tauc's line is fitted to the cells' mean r²SCAN spectrum of independent electrons, raised by that much, where α is 30,000 to 200,000 cm⁻¹. α first reaches 10,000 cm⁻¹ at 3.65 eV and 100,000 cm⁻¹ at 4.35 eV.", "The cells' own indices are 2.302, 2.333, 2.287, 2.325, and those cells' mean density is 8.794 g/cm³."]}, "run_times": ["melt and quench on the learned potential PET-MAD-S 1.6 (with VASP's single points, to correct its pressure), 6 runs (100 to 103 atoms): 8,200 to 9,541 s each on 4 vCPUs (AMD EPYC).", "r²SCAN+rVV10 relaxation in VASP, 6 runs (100 to 103 atoms): 326 to 2,288 s each on 16 vCPUs (AMD EPYC, Intel Xeon).", "r²SCAN response to a field in VASP, 4 runs (100 to 101 atoms): 987 to 2,360 s each on 16 vCPUs (AMD EPYC, Intel Xeon).", "r²SCAN+rVV10 force constants in VASP, 4 runs (100 to 101 atoms): 622 to 1,404 s each on 16 vCPUs (AMD EPYC, Intel Xeon).", "r²SCAN+rVV10 elastic constants in VASP, 6 runs (100 to 103 atoms): 820 to 1,766 s each on 16 vCPUs (AMD EPYC, Intel Xeon).", "HSE06 levels in VASP, 4 runs (100 to 101 atoms): 348 to 771 s each on 16 vCPUs (AMD EPYC).", "r²SCAN optical spectrum in VASP, 4 runs (100 to 101 atoms): 679 to 1,123 s each on 16 vCPUs (AMD EPYC, Intel Xeon)."]}